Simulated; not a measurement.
{"formula": "Li3YPu2Te6", "space_group": "C2/m", "property": "magnetic ground state among collinear orders", "method": {"name": "r²SCAN+rVV10", "program": "dft", "known_error": "On compounds of Ce, Yb and the actinides in our tests, it told rightly whether a magnet has a net moment or is an antiferromagnet in 29 of 41, and gave moments to 30 of 43 that have no magnetic order."}, "notes": ["The moments are spins alone, and a site's is that within a sphere whose radius is about 0.4 of its atom's shortest bond.", "A label such as Te1 counts that element's sites, in the structure's order.", "The values with spin–orbit coupling rest on a further run, with no atom moved and the spins started along c. All the others leave it out. A small change in an actinide's spin doesn't show that the coupling matters little.", "A partly filled 5f shell has several states in r²SCAN, and a calculation can end in one that is up to 0.1 eV per atom above the lowest, with another gap and another ranking of the magnetic orders.", "The moments on plutonium are the spins alone, without the orbital moment, which opposes the spin and is usually as large or larger. The real moments on plutonium, and their order, may be quite different, or they may vanish. With five 5f electrons plutonium's real moment is about 1 μB at most, and with six it is zero, so a larger spin here doesn't mean a larger real moment.", "With moments on an open 5f shell, the gap in r²SCAN+rVV10 was typically one to two thirds of HSE06's in our tests, both without spin–orbit coupling, which may narrow them."], "caution": "Some of these results are doubtful; see the notes after them.", "structure": {"cell": {"a": 7.645, "b": 13.158, "c": 7.419, "beta": 109.71}, "sites": [["Li", "2a", 0, 0, 0], ["Li", "4g", 0, 0.3339, 0], ["Y", "2d", 0, 0.5, 0.5], ["Pu", "4h", 0, 0.1669, 0.5], ["Te", "4i", 0.2566, 0, 0.7567], ["Te", "8j", 0.2512, 0.1641, 0.242]], "relaxed_in": "r²SCAN+rVV10", "starting_structure": "a calculated one from the Alexandria database"}, "values": {"magnetic_order": "antiferromagnetic", "kind_of_order_is_decided_in_this_method": false, "net_moment_μB_per_formula_unit": 0.0, "site_moments_μB": {"Pu": [4.96, -4.96], "Te1": [0.05, -0.05], "Te2": [0.05, -0.05, 0.0]}, "with_spin_orbit": {"sizes_of_spin_moments_μB": {"Pu": 4.78}}, "without_it_on_the_same_k_points": {"sizes_of_spin_moments_μB": {"Pu": 4.96}}, "list_of_orders": [{"order": "parallel spins", "energy_meV_per_magnetic_atom": 0}, {"order": "the ground state's order (spins opposed in 1/3 of the Pu–Pu pairs at 4.40 Å and 3/4 at 7.43 Å)", "energy_meV_per_magnetic_atom": 0.2}, {"order": "spins opposed in 1/3 of the Pu–Pu pairs at 4.40 Å and 1/8 at 7.43 Å", "energy_meV_per_magnetic_atom": 0.7}, {"order": "spins opposed in 1/3 of the Pu–Pu pairs at 4.40 Å and 1/4 at 7.43 Å", "energy_meV_per_magnetic_atom": 1.0}, {"order": "spins opposed in all of the Pu–Pu pairs at 4.40 Å and half at 7.43 Å", "energy_meV_per_magnetic_atom": 1.7}]}, "ground_state": {"method": "r²SCAN+rVV10", "program": "dft", "energy_above_hull_meV_per_atom": 5}, "notes_on_the_results": {"notes": ["The lowest orders lie so close that the rougher and the final runs rank them differently, so the kind of order isn't decided.", "By their coarse meshes of k-points, the list's energies can be several meV off.", "Spins are opposed in 1/3 of the Pu–Pu pairs at 4.40 Å. The spins form (1 1 −1) layers 1.9 to 3.7 Å apart, two up and two down.", "This is the lowest state found from 13 collinear starts. The list's distances and energies, per Pu, are from rougher runs with fewer k-points, on the structure relaxed from parallel spins. With the two compared states relaxed and with the full k-points, this state lies 1.4 meV per Pu below parallel spins. The list leaves out further states, from +3.3 up.", "In its magnetic order, a distortion strains the crystal by up to 0.3%, which is averaged out in the structure that is given.", "The ground state's band edges weren't searched for again with spin–orbit coupling, so its gap with that may be too wide."]}}